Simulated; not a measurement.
{"formula": "GdHfF7", "space_group": "P2_1", "property": "magnetic ground state among collinear orders", "method": {"name": "r²SCAN", "program": "dft", "known_error": "On compounds whose moments are Gd's in our tests, it told rightly whether a magnet has a net moment or is an antiferromagnet in 74 of 88, and gave a net moment to 14 of the 68 antiferromagnets. Its competing phases and elements may have used any of our builds. Put on one zero, their energies agreed within 0.13 meV per atom in nine of ten, but about one magnetic run in fifty ended in another state."}, "notes": ["The moments are spins alone, and a site's is that within a sphere whose radius is about 0.4 of its atom's shortest bond.", "The values with spin–orbit coupling rest on a further run, with no atom moved and the spins started along c. All the others leave it out.", "The gap of a halide in r²SCAN is typically 25 to 35% too narrow, by our tests.", "With spin–orbit coupling a gap in r²SCAN is usually too narrow, so it needn't be nearer the real one than the gap without."], "caution": "Some of these results are doubtful; see the notes after them.", "values": {"magnetic_order": "antiferromagnetic", "kind_of_order_is_decided_in_this_method": false, "net_moment_μB_per_formula_unit": 0.0, "site_moments_μB": {"Gd": [6.85, -6.85]}, "with_spin_orbit": {"sizes_of_spin_moments_μB": {"Gd": 6.81}}, "without_it_on_the_same_k_points": {"sizes_of_spin_moments_μB": {"Gd": 6.85}}, "list_of_orders": [{"order": "the ground state's order (spins opposed in all of the Gd–Gd pairs at 4.35 Å, none at 6.11 Å and all at 6.57 Å)", "energy_meV_per_magnetic_atom": -0.3}, {"order": "spins opposed in all of the Gd–Gd pairs at 4.35 Å, all at 6.11 Å and half at 6.57 Å", "energy_meV_per_magnetic_atom": -0.3}, {"order": "spins opposed in all of the Gd–Gd pairs at 4.35 Å, none at 6.11 Å and none at 6.57 Å", "energy_meV_per_magnetic_atom": -0.3}, {"order": "spins opposed in half of the Gd–Gd pairs at 4.35 Å, all at 6.11 Å and half at 6.57 Å", "energy_meV_per_magnetic_atom": -0.2}, {"order": "parallel spins", "energy_meV_per_magnetic_atom": 0}]}, "structure": {"cell": {"a": 6.111, "b": 5.781, "c": 8.279, "beta": 102.78}, "sites": [["Gd", "2a", 0.155, 0, 0.1873], ["Hf", "2a", 0.3132, 0.991, 0.725], ["F", "2a", 0.0667, 0.2232, 0.7102], ["F", "2a", 0.0498, 0.3068, 0.0231], ["F", "2a", 0.1016, 0.7219, 0.7089], ["F", "2a", 0.2646, 0.9981, 0.4786], ["F", "2a", 0.3598, 0.9864, 0.9717], ["F", "2a", 0.4462, 0.2533, 0.2673], ["F", "2a", 0.4418, 0.7286, 0.2554]], "relaxed_in": "r²SCAN", "starting_structure": "a calculated one from the Materials Project"}, "ground_state": {"method": "r²SCAN", "program": "dft", "energy_above_hull_meV_per_atom": 17}, "notes_on_the_results": {"notes": ["By their coarse meshes of k-points, the list's energies can be several meV off.", "The lowest orders that were compared lie within 1 meV per magnetic atom of each other, so in this method the crystal would order only below about 10 K, if at all, unless other pairs of spins couple more strongly.", "The magnetic order is undecided, since the lowest states are too close to rank with confidence. One of them has a net moment of 7.0 μB per formula unit, and the values are for another. Spins are opposed in all of the Gd–Gd pairs at 4.35 Å and in none at 5.78 Å. The spins form alternating (001) layers, 3.0 to 5.0 Å apart. The pairs that F bridges at over 140° are Gd–F–Gd at 4.35 Å (156°), all opposed.", "This is the lowest state found from ten collinear starts. The list's distances and energies, per Gd, are from rougher runs with fewer k-points, on the structure relaxed from parallel spins. With the full k-points, and relaxed only where that promised a gain, this state lies 0.3 meV per Gd below parallel spins. Relaxing this order promised next to no gain, so its structure is the one to which the parallel start relaxed. The gap depends on the order: in r²SCAN and on the same k-points, another state, with a net moment of 7.0 μB per formula unit, has a gap that is 0.09 eV narrower. The list leaves out further states, from −0.2 up."]}}